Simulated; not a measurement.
{"material": "amorphous SiO₂/largely crystalline HfO₂ with an oxide layer of 75% Ho and 25% Ti", "family": "dipole layers between amorphous silica and largely crystalline hafnia", "design": {"dopant": "Ti", "codopant": "Ho", "share": 75}, "added_cations_1e14_per_cm2": {"Ho": 5.44, "Ti": 1.81}, "method": "Learned potentials made this structure. NEP89 quenched the two films, and PET-MAD relaxed them, and then, with every mass set to 25 u, melted the middle of the stack at 5000 K, held it at 3200 K for 4.5 ps, cooled it to 1400 K in 9 ps and then to 100 K, and relaxed it. r²SCAN in our DFT code at 500 eV (PAW, Γ point, dipole correction) then relaxed it for up to 12 steps, towards 0.12 eV/Å. Atoms tagged 0 stayed where the potentials put them, and those tagged 2 moved as one body. The undoped stacks' and crystalline oxides' values were calculated beforehand in our DFT code, with the same PAW files. A threshold shift is the vacuum step of a blank, which is the same stack with a layer of HfO₂, less this stack's. The learned potential is poor for open 4f shells, so it melted Y in place of Ho, and only the DFT relaxation tells the two apart. There Ho is trivalent, with its 4f electrons held in the core, so their levels are left out of the gap.", "check_against_measurements": "This method missed its check: for six elements, differences between mean shifts were 0.32 V off, where 0.25 was allowed and predicting no change gives 0.44. That supports a large change's direction, and not its size. The other quantities are unchecked. No measured shift was compared for Ho. Measured with Ti alone, in other stacks: about +0.25 V for 1 nm of its oxide (Maeng et al., Applied Physics Letters 96, 082905, 2010).", "limits": "There is no silicon channel, gate metal or fixed charge, and the layer was put at the interface by hand. The potentials have no explicit long-range electrostatics. PET-MAD's energies favour large dipoles more than r²SCAN's do, so it probably exaggerates differences between layers. The slab's free faces can set its gap. The melt's height is fixed by an assumed volume for each oxide, which the added thickness mostly repeats.", "note": "This is one small glass. Its step scatters from glass to glass by 0.6 to 1.2 V, depending on the layer, so only the mean of many is a prediction. A state's shares are as our DFT code divides it among the atoms, and another division would give other shares.", "caution": "Some of these results are doubtful; see the notes after them.", "zero_of_the_shifts": "The blank only adds HfO₂ to HfO₂, which should shift nothing, yet its vacuum step lies 0.26 ± 0.05 V from that of the stack with no layer, for an unknown cause. So the zero of these shifts is unsure by about that much, and those from the blank were mostly more negative than the measured ones. This layer's mean shift is negative from the blank and positive from the stack with no layer, so the calculation doesn't show which way it moves a threshold.", "threshold_shift_of_all_cells_V": {"mean": -0.199, "standard_error": 0.074, "cells": 127, "mean_from_the_stack_with_no_layer": 0.061}, "r2SCAN": {"vacuum_step_hafnia_less_silica_eV": -1.442, "slab_gap_eV": 2.94, "highest_filled_state_shares": {"Si": 0.03, "O": 0.94, "Hf": 0.0, "Ti": 0.0, "Ho": 0.02}, "lowest_empty_state_shares": {"Si": 0.01, "O": 0.22, "Hf": 0.02, "Ti": 0.74, "Ho": 0.01}, "threshold_shift_V": 0.821, "largest_force_left_eV_per_angstrom": 0.085, "dopants": {"Ho": {"effective_coordination_number": 5.18, "oxygen_bond_angstrom": 2.267, "share_of_its_oxygens_on_Si": 0.54, "share_of_its_oxygens_on_Hf": 0.42}, "Ti": {"effective_coordination_number": 4.91, "oxygen_bond_angstrom": 1.912, "share_of_its_oxygens_on_Si": 0.3, "share_of_its_oxygens_on_Hf": 0.6}}, "Si_O_Si_bridges": 42, "oxygens_on_one_Si": 12, "O_O_bonds": 0}, "structure_from_the_learned_potentials": {"cell_angstrom": [10.5, 10.5, 29.0], "elements": "Si O O Si Si O O O O Si O O O Si O Si O Si O O O O Si O Si Si Si Si O O Si O O O Si Si Si Si O O O O Si O O O Si O O O O O O O O Si O O O O O O O O O Si O Si O Si O Si O O O Hf O O Hf O Hf Hf Hf O O Hf Hf O Hf O O O Hf O Hf O O O O O Hf Hf O O Hf O Hf O O O O O O Hf Hf O O Hf O O O O O Hf O Hf O O O Hf O Hf O O O Hf Hf O O Hf O O O O Ti O O Ho Ho Ho O O Ho O Ti O O Ho O Ho O O O O O", "tags": "011110101110101011011100011100110011010010000101001111111101111000100001212211212121211222211211112122212211112111122122121122222212211212112121111111111111111111111", "positions_angstrom": [[6.169, 8.598, 8.437], [7.937, 0.969, 14.701], [9.765, 3.132, 9.789], [9.652, 10.058, 11.019], [8.999, 4.502, 13.788], [3.147, 6.063, 6.678], [2.912, 5.34, 10.92], [7.966, 6.501, 5.935], [5.484, 8.219, 9.835], [5.888, 8.707, 13.465], [10.101, 3.476, 14.333], [3.481, 0.656, 8.098], [7.445, 4.172, 14.294], [1.668, 5.991, 7.368], [6.055, 7.662, 12.293], [1.436, 3.488, 6.069], [2.802, 9.503, 12.907], [7.641, 10.413, 13.547], [7.749, 8.847, 8.628], [2.444, 3.968, 13.805], [4.902, 1.158, 10.148], [1.72, 7.672, 11.276], [9.06, 3.06, 6.415], [9.16, 4.525, 7.059], [2.323, 1.757, 8.285], [10.245, 3.978, 11.111], [4.399, 5.054, 11.459], [1.714, 6.306, 10.438], [2.502, 4.258, 5.056], [5.231, 5.897, 5.278], [8.653, 7.745, 9.395], [9.064, 4.44, 12.156], [0.892, 1.212, 8.807], [1.892, 6.64, 8.848], [6.186, 7.117, 10.791], [1.83, 2.591, 13.084], [6.396, 6.218, 6.422], [1.448, 8.923, 12.316], [6.425, 4.864, 7.359], [9.197, 1.808, 7.448], [9.113, 5.925, 14.661], [5.918, 7.503, 7.278], [6.14, 3.351, 6.782], [2.119, 2.193, 6.733], [5.834, 2.175, 7.852], [2.88, 2.686, 9.536], [3.899, 4.96, 5.705], [0.67, 10.168, 11.535], [10.445, 3.09, 5.474], [4.702, 3.563, 6.033], [6.658, 6.838, 15.993], [3.033, 1.859, 12.182], [0.385, 5.386, 10.623], [0.773, 3.018, 11.937], [5.456, 5.746, 10.465], [3.85, 2.232, 10.791], [4.752, 3.459, 11.337], [9.163, 0.616, 9.89], [7.493, 2.953, 5.9], [4.684, 5.454, 12.952], [7.732, 6.892, 10.412], [9.651, 8.576, 10.333], [0.388, 3.096, 18.309], [9.209, 6.753, 8.266], [0.376, 6.528, 6.448], [5.028, 0.92, 8.516], [8.626, 10.278, 12.286], [9.854, 1.72, 8.93], [5.696, 10.062, 8.016], [9.309, 6.097, 6.818], [1.32, 4.409, 7.429], [2.438, 4.868, 15.19], [7.411, 9.956, 22.126], [5.967, 9.797, 16.524], [2.158, 2.221, 23.892], [5.662, 3.592, 22.417], [2.221, 8.527, 20.16], [9.152, 6.013, 20.078], [3.913, 6.176, 23.52], [2.185, 5.962, 20.037], [2.161, 3.591, 22.419], [5.64, 9.769, 18.644], [9.161, 8.842, 22.419], [5.679, 0.738, 20.084], [5.664, 5.03, 23.943], [7.456, 1.77, 19.879], [0.459, 7.108, 19.812], [7.41, 7.43, 21.935], [0.413, 6.177, 23.52], [0.408, 7.429, 21.935], [9.161, 7.472, 23.892], [5.669, 8.507, 20.281], [2.193, 9.73, 18.302], [5.663, 10.28, 23.942], [2.172, 4.475, 18.539], [9.16, 8.536, 20.181], [2.15, 3.268, 20.237], [7.491, 5.569, 18.164], [2.158, 7.47, 23.894], [9.248, 0.686, 19.976], [2.16, 8.841, 22.421], [7.413, 6.177, 23.519], [3.906, 7.429, 21.936], [7.206, 2.963, 18.342], [0.412, 0.928, 23.517], [0.411, 9.955, 22.129], [0.447, 1.786, 19.82], [5.671, 5.973, 19.935], [2.139, 0.712, 19.882], [8.974, 4.031, 16.665], [0.408, 2.179, 21.933], [3.85, 5.741, 18.134], [1.595, 1.58, 14.35], [9.238, 4.483, 18.656], [7.414, 7.059, 19.827], [9.161, 10.28, 23.943], [3.905, 2.179, 21.933], [5.62, 4.413, 18.547], [0.413, 4.706, 22.13], [2.162, 10.279, 23.943], [0.407, 5.644, 18.302], [5.659, 2.222, 23.888], [7.47, 0.4, 18.234], [3.897, 7.091, 19.82], [2.164, 5.029, 23.944], [3.912, 0.928, 23.518], [9.159, 2.222, 23.888], [3.912, 4.705, 22.129], [5.659, 7.472, 23.891], [9.162, 3.593, 22.417], [4.032, 8.352, 18.221], [7.412, 0.928, 23.516], [3.911, 9.955, 22.129], [9.133, 3.24, 20.272], [3.922, 3.202, 18.325], [5.661, 8.843, 22.418], [3.905, 1.845, 19.811], [7.407, 2.181, 21.932], [5.612, 3.3, 20.293], [9.271, 9.696, 18.47], [9.163, 5.03, 23.943], [9.038, 8.965, 16.43], [7.412, 4.708, 22.127], [2.477, 9.313, 16.285], [7.258, 8.526, 16.251], [4.888, 1.774, 15.044], [6.12, 4.06, 16.411], [0.24, 2.494, 16.051], [3.828, 7.34, 16.149], [6.599, 1.625, 16.326], [0.425, 8.431, 13.477], [4.724, 8.485, 14.517], [3.419, 0.074, 14.596], [7.325, 8.347, 18.252], [7.58, 5.122, 16.061], [3.986, 5.196, 15.48], [3.983, 0.426, 18.238], [5.175, 3.846, 14.239], [6.047, 10.301, 13.031], [0.003, 7.583, 15.264], [7.426, 8.839, 14.243], [1.832, 3.968, 16.41], [0.478, 8.405, 18.256], [1.821, 6.374, 15.312], [0.397, 0.463, 17.948]]}, "structure_after_r2SCAN": {"cell_angstrom": [10.5, 10.5, 29.0], "elements": "Si O O Si Si O O O O Si O O O Si O Si O Si O O O O Si O Si Si Si Si O O Si O O O Si Si Si Si O O O O Si O O O Si O O O O O O O O Si O O O O O O O O O Si O Si O Si O Si O O O Hf O O Hf O Hf Hf Hf O O Hf Hf O Hf O O O Hf O Hf O O O O O Hf Hf O O Hf O Hf O O O O O O Hf Hf O O Hf O O O O O Hf O Hf O O O Hf O Hf O O O Hf Hf O O Hf O O O O Ti O O Ho Ho Ho O O Ho O Ti O O Ho O Ho O O O O O", "tags": "011110101110101011011100011100110011010010000101001111111101111000100001212211212121211222211211112122212211112111122122121122222212211212112121111111111111111111111", "positions_angstrom": [[6.169, 8.598, 8.437], [8.055, 0.559, 14.733], [9.674, 3.144, 9.693], [9.705, 9.984, 10.973], [8.944, 4.294, 13.66], [3.147, 6.063, 6.678], [2.978, 5.363, 10.975], [7.966, 6.501, 5.935], [5.444, 8.05, 9.757], [5.806, 8.568, 13.325], [10.065, 3.221, 14.07], [3.481, 0.656, 8.098], [7.374, 3.829, 14.032], [1.668, 5.991, 7.368], [5.912, 7.506, 12.18], [1.436, 3.488, 6.069], [2.866, 9.351, 12.766], [7.718, 10.084, 13.498], [7.749, 8.847, 8.628], [2.46, 3.43, 13.613], [4.963, 1.171, 10.132], [1.622, 7.569, 11.263], [9.06, 3.06, 6.415], [9.16, 4.525, 7.059], [2.323, 1.757, 8.285], [10.236, 3.882, 11.03], [4.387, 4.974, 11.626], [1.737, 6.228, 10.42], [2.502, 4.258, 5.056], [5.231, 5.897, 5.278], [8.639, 7.726, 9.38], [9.066, 4.411, 12.04], [0.892, 1.212, 8.807], [1.892, 6.64, 8.848], [6.158, 6.953, 10.709], [1.714, 2.156, 12.845], [6.396, 6.218, 6.422], [1.448, 8.805, 12.304], [6.425, 4.864, 7.359], [9.197, 1.808, 7.448], [9.035, 5.588, 14.693], [5.918, 7.503, 7.278], [6.14, 3.351, 6.782], [2.119, 2.193, 6.733], [5.834, 2.175, 7.852], [2.939, 2.718, 9.483], [3.899, 4.96, 5.705], [0.702, 10.073, 11.533], [10.445, 3.09, 5.474], [4.702, 3.563, 6.033], [6.377, 6.185, 15.739], [2.908, 1.507, 11.922], [0.476, 5.232, 10.563], [0.682, 2.763, 11.749], [5.515, 5.504, 10.589], [3.823, 2.15, 10.753], [4.606, 3.327, 11.574], [9.207, 0.594, 9.907], [7.493, 2.953, 5.9], [4.626, 5.29, 13.158], [7.717, 6.84, 10.364], [9.682, 8.519, 10.283], [0.194, 2.106, 17.951], [9.209, 6.753, 8.266], [0.376, 6.528, 6.448], [5.028, 0.92, 8.516], [8.704, 10.097, 12.258], [9.854, 1.72, 8.93], [5.696, 10.062, 8.016], [9.309, 6.097, 6.818], [1.32, 4.409, 7.429], [2.355, 4.204, 15.057], [7.327, 8.932, 21.839], [5.962, 9.053, 16.305], [2.074, 1.196, 23.604], [5.578, 2.568, 22.129], [2.138, 7.544, 19.859], [9.03, 5.04, 19.8], [3.829, 5.152, 23.232], [2.08, 5.003, 19.779], [2.077, 2.566, 22.132], [5.556, 8.834, 18.366], [9.077, 7.818, 22.132], [5.578, -0.218, 19.792], [5.58, 4.006, 23.655], [7.367, 0.854, 19.602], [0.347, 6.116, 19.516], [7.326, 6.406, 21.648], [0.329, 5.153, 23.232], [0.324, 6.405, 21.647], [9.077, 6.448, 23.605], [5.577, 7.541, 19.984], [2.094, 8.766, 18.106], [5.579, 9.256, 23.655], [2.074, 3.531, 18.274], [9.085, 7.552, 19.922], [2.038, 2.28, 19.921], [7.365, 4.757, 17.892], [2.074, 6.446, 23.607], [9.146, -0.263, 19.776], [2.076, 7.817, 22.133], [7.329, 5.153, 23.231], [3.822, 6.405, 21.648], [7.182, 2.12, 18.07], [0.327, -0.096, 23.23], [0.327, 8.931, 21.841], [0.354, 0.822, 19.511], [5.606, 5.017, 19.71], [2.08, -0.259, 19.658], [8.834, 3.328, 16.361], [0.323, 1.155, 21.645], [3.774, 4.712, 18.004], [1.388, 1.113, 14.064], [9.101, 3.531, 18.382], [7.322, 6.141, 19.534], [9.077, 9.256, 23.655], [3.821, 1.155, 21.646], [5.499, 3.512, 18.299], [0.329, 3.682, 21.842], [2.078, 9.255, 23.656], [0.304, 4.648, 18.081], [5.575, 1.198, 23.601], [7.399, -0.465, 18.015], [3.817, 6.124, 19.516], [2.08, 4.005, 23.657], [3.828, -0.096, 23.23], [9.074, 1.198, 23.601], [3.828, 3.681, 21.842], [5.575, 6.447, 23.603], [9.078, 2.569, 22.129], [3.989, 7.369, 17.858], [7.328, -0.096, 23.228], [3.827, 8.931, 21.842], [9.05, 2.27, 19.994], [3.869, 2.208, 18.01], [5.577, 7.819, 22.131], [3.811, 0.875, 19.515], [7.323, 1.157, 21.645], [5.539, 2.323, 20.0], [9.16, 8.791, 18.272], [9.078, 4.006, 23.655], [8.982, 8.304, 16.215], [7.328, 3.684, 21.839], [2.245, 8.468, 16.038], [7.227, 7.799, 15.965], [4.745, 1.169, 14.901], [6.071, 3.281, 16.144], [-0.086, 1.92, 15.615], [3.932, 6.65, 15.631], [6.447, 0.915, 16.19], [0.536, 8.318, 13.555], [4.621, 8.278, 14.334], [3.166, -0.394, 14.652], [7.283, 7.485, 17.973], [7.443, 4.496, 15.88], [3.904, 4.416, 15.452], [3.869, -0.54, 17.934], [5.078, 3.279, 14.049], [6.151, 10.131, 12.932], [0.253, 7.24, 15.301], [7.372, 8.494, 14.071], [1.663, 3.24, 16.162], [0.364, 7.392, 17.914], [1.838, 5.74, 15.096], [0.342, -0.557, 17.851]]}, "notes_on_the_results": {"known_limit": "Where our DFT code holds a lanthanide's 4f shell in the core, it uses pslibrary's PAW files with an added f projector. That projector was set by agreement with VASP, so a repeat in VASP isn't wholly independent. "}, "run_times": ["melt and quench of 2 cells with the learned potential PET-MAD, 64 runs (165 atoms): 2,099 to 6,058 s each on 4 vCPUs (AMD EPYC, Intel Xeon).", "r²SCAN relaxation in our DFT code, 128 runs (165 atoms): 140 to 911 s each on 16 vCPUs (AMD EPYC, Intel Xeon).", "HSE06 single point in our DFT code, 4 runs (165 atoms): 481 to 736 s each on 16 vCPUs (AMD EPYC)."]}